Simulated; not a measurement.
{"formula": "RbK2GdCr2O8", "space_group": "C2", "property": "band gap", "method": {"name": "HSE06, without phonons or spin–orbit coupling", "program": "dft", "known_error": "In our tests on 44 magnetic insulators of 3d metals, HSE06 missed the measured gap, mostly an edge of absorption, by 0.7 eV on average, and was usually too wide."}, "notes": ["The least direct gap is taken within one spin.", "HSE06's band edges were sought on its k-mesh, at points where the ground state's bands lie at or near their edges, and where its own levels pointed to a narrower gap. So a place that symmetry doesn't fix is usually taken from those bands, and is only rough.", "HSE06 can hold up moments and open a false gap in a compound that is really a metal, as many with one d electron or a mixed valence are.", "HSE06 with spin–orbit coupling isn't set up here for magnets.", "Coordinates of k are in the reciprocal axes of the conventional cell.", "The remaining notes are on the crystal's structure and ground state.", "r²SCAN+U can choose the wrong magnetic order, or give one to a crystal that really has none.", "With a U, an order of the d orbitals can distort a crystal far more than it really does."], "caution": "The crystal's structure or ground state is in some doubt; see the notes after the results.", "structure": {"cell": {"a": 10.264, "b": 5.935, "c": 7.618, "beta": 90.05}, "sites": [["Rb", "2a", 0, 0, 0], ["K", "4c", 0.1674, 0.5209, 0.3192], ["Gd", "2b", 0, 0.0199, 0.5], ["Cr", "4c", 0.1663, 0.5233, 0.7639], ["O", "4c", 0.0882, 0.2904, 0.6839], ["O", "4c", 0.0885, 0.7556, 0.6732], ["O", "4c", 0.1686, 0.5582, 0.976], ["O", "4c", 0.1792, 0.0247, 0.3252]], "relaxed_in": "r²SCAN+U (U = 1 eV on Cr)", "starting_structure": "a calculated one from the Open Quantum Materials Database"}, "values": {"band_gap_eV": 2.31, "gap_type": "indirect", "valence_top_at": "zone-boundary point k = (1, 0, 0)", "conduction_bottom_at": "near k = (0.54, 0, 0.02)", "least_direct_gap_eV": 2.34, "least_direct_gap_at": "zone-boundary point k = (1, 0, 0)", "band_gap_with_spin_orbit_eV": null, "sizes_of_the_largest_moments_within_atomic_spheres_μB": {"Gd": 6.85, "Cr": 0.75}}, "ground_state": {"method": "r²SCAN+U", "program": "dft", "energy_above_hull_meV_per_atom": 73, "band_gap_eV": 0.59, "magnetic_order": "ferromagnetic", "kind_of_order_is_decided_in_this_method": false}, "notes_on_the_results": {"notes": ["At their nearest, the two edges' k-points lie 0.28 Å⁻¹ apart.", "Both edges belong to the majority spin.", "The remaining notes are on the crystal's structure and ground state.", "The crystal's relaxation began in space group P-3m1 with 14 atoms in the primitive cell, and didn't keep that symmetry.", "The magnetic order is undecided, since the lowest states are too close to rank with confidence."]}, "run_times": {"this_property": ["HSE06 single point with band energies (14 atoms, 36 k-points, bands at 4 k-points, spin-polarised): 41 s on 16 vCPUs (AMD EPYC)."]}}